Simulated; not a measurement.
{"formula": "Bi1.933B0.067Te3", "space_group": "R-3m", "property": "random alloy", "of": {"alloy": "(Bi1-xBx)2Te3", "x": 0.033}, "method": {"name": "r²SCAN+rVV10 on a special quasirandom cell of 75 atoms, at 0 K and without the entropy of mixing; the gap is HSE06's without spin–orbit coupling, self-consistent on one k-point, plus what a dense mesh adds in the end members, and with degenerate band edges averaged", "program": "The DFT code, and icet 4.0 for the arrangement", "known_error": "In our tests on 56 compounds of Tl, Pb or Bi, HSE06 without spin–orbit coupling missed the measured gap by 0.5 eV on average, and was usually too wide."}, "notes": ["A point with no name holds a band edge of an end member, and in the alloy may lie on a valley's slope.", "In our tests two codes' mixing energies differed by up to 1.3 meV per atom, which here would be 0.10 eV in the interaction parameter.", "The cell holds a single B atom, so it shows an isolated impurity and no clusters.", "The distances are means over each shared site's 6 nearest atoms in the structure that is given, and leave out any bond that the cell has formed since.", "Coordinates of k are in the reciprocal axes of the conventional cell."], "caution": "Some of these results are doubtful; see the notes after them.", "structure": {"cell": {"a": 4.378, "c": 31.527}, "sites": [[{"Bi": 0.967, "B": 0.033}, "6c", 0, 0, 0.3993], ["Te", "3a", 0, 0, 0], ["Te", "6c", 0, 0, 0.2143]], "relaxed_in": "r²SCAN+rVV10", "starting_structure": "one between the relaxed Bi2Te3 and B2Te3, both begun in the structure of Bi2Te3, which is a measured one from the Crystallography Open Database"}, "values": {"band_gap_eV": 0.99, "band_gap_with_spin_orbit_eV": null, "gap_type": "direct", "valence_top_at": "Γ", "conduction_bottom_at": "Γ", "gaps_to_the_conduction_edge_at_other_points_eV": {"near k = (0.13, 0, 1.33)": 1.33, "near k = (0, 0.09, 0.27)": 1.49}, "bowing_at_this_x_eV": null, "end_members_gaps_in_this_structure_eV": {"Bi2Te3": 0.86}, "mixing_energy_meV_per_atom": -3.3, "interaction_parameter_eV_per_shared_site": -0.255, "formation_energy_eV_per_atom": -0.24, "density_g_per_cm3": 7.5, "volume_Å3_per_atom": 34.88, "volume_above_vegards_law_percent": 1.1, "mean_lengths_of_the_given_structures_bonds_Å": {"Bi–Te": 3.16, "B–Te": 3.18}}, "ground_state": {"method": "r²SCAN+rVV10", "program": "dft", "energy_above_hull_meV_per_atom": 19}, "notes_on_the_results": {"notes": ["The cell didn't keep the structure that is given, since its atoms moved up to 1.2 Å from their sites, so its values are those of a distorted form.", "The gap with spin–orbit coupling has no value, since the coupling may have inverted r²SCAN+rVV10's bands, whose gap is 0.83 eV without it. Taken as it stands, the coupling's change of −0.74 eV would give 0.25 eV.", "The bowing has no value, since the end members' structures differ too much.", "B2Te3 keeps this space group, but differs much from Bi2Te3 in its atoms' places or its cell's shape, and the mixing energy and Vegard's law are taken from that form.", "By a learned potential, B2Te3 would distort in this structure and gain 306 meV per atom. Its energy and volume leave that out, while the alloy's cell was free to distort, so the mixing energy may be too low, and the departure from Vegard's law may be the distortion's.", "Among measured and predicted phases the hull is of another form of Bi2Te3 (R-3m), Te and B, and lies 22 meV per atom below those end members.", "The structure is the supercell's average, in Bi2Te3's symmetry, and the atoms lie up to 1.21 Å from its sites. A learned potential took the relaxation's first steps, and DFT finished it.", "The formation energy is relative to rhombohedral Bi, α-rhombohedral B and trigonal Te."]}, "run_times": {"this_property": ["r²SCAN+rVV10 single point, 3 runs (5 atoms): from 4 s (100 k-points) to 9 s (64 k-points, spin-polarised) on 4 vCPUs, summing to 18 s.", "r²SCAN+rVV10 relaxation, 4 runs (5 atoms): from 3 s (64 k-points, 2 steps) to 19 s (338 k-points, 6 steps) on 4 vCPUs, summing to 34 s.", "r²SCAN+rVV10 single point with band energies, 2 runs (5 atoms, 144 k-points): 6 s (bands at 23 k-points) and 8 s (bands at 94 k-points) on 4 vCPUs (AMD EPYC).", "r²SCAN+rVV10+SOC single point with band energies (5 atoms, 100 k-points, bands at 6 k-points): 7 s on 4 vCPUs (AMD EPYC).", "r²SCAN+rVV10+SOC single point with band energies (5 atoms, 100 k-points, with a search for the band edges over many further k-points): 13 s on 16 vCPUs (AMD EPYC).", "The learned potential PET-MAD, first guess at the structure, which DFT may not use (5 atoms): 9 s on 4 vCPUs (Intel Xeon).", "r²SCAN+rVV10 single point, 9 runs: from 4 s (5 atoms, 432 k-points, light settings) to 13 s (10 atoms, 196 k-points, spin-polarised, light settings) on 4 vCPUs (Intel Xeon), summing to 78 s.", "r²SCAN+rVV10 single point, 2 runs (10 atoms, 196 k-points, spin-polarised, light settings): 7 to 9 s each on 16 vCPUs (Intel Xeon).", "r²SCAN+rVV10 relaxation, 4 runs (5 atoms): from 7 s (169 k-points, 4 steps) to 22 s (432 k-points, 7 steps) on 4 vCPUs (Intel Xeon), summing to 51 s.", "r²SCAN+rVV10 relaxation, 2 runs: 8 s (5 atoms, 784 k-points, 6 steps) and 2.3 min (75 atoms, 2×2×2 k-mesh, 7 steps) on 16 vCPUs.", "r²SCAN+rVV10 single point with band energies, 2 runs: 5 s (5 atoms, 432 k-points, bands at 267 k-points) and 55 s (75 atoms, 1 k-point, bands at 7 k-points) on 16 vCPUs.", "r²SCAN+rVV10 single point with band energies (5 atoms, 15 k-points, bands at 10 k-points): 10 s on 4 vCPUs (Intel Xeon).", "The learned potential PET-MAD, relaxations of the shaken end members, with the choice of their supercell (75 atoms): 77 s on 4 vCPUs (Intel Xeon).", "HSE06 single point with band energies, 3 runs (5 atoms, bands at 10 k-points): from 12 s (100 k-points) to 35 s (15 k-points) on 16 vCPUs, summing to 61 s.", "icet and the learned potential PET-MAD, search for a special quasirandom structure, and its relaxation to start DFT from (75 atoms): 29 s on 4 vCPUs (Intel Xeon).", "r²SCAN+rVV10+SOC single point with band energies (5 atoms, 15 k-points, bands at 10 k-points): 22 s on 4 vCPUs (Intel Xeon).", "r²SCAN+rVV10+SOC single point with band energies (75 atoms, 1 k-point, bands at 1 k-point): 2.8 min on 16 vCPUs (Intel Xeon).", "HSE06 single point with unfolded bands (75 atoms, 1 k-point, bands at 3 k-points): 43 min on 32 vCPUs (Intel Xeon).", "Together these used 25 vCPU-hours.", "Of these, the runs added for a random alloy's supercell (methods run: r²SCAN+rVV10, a learned potential, HSE06, r²SCAN+rVV10+SOC) used 25 vCPU-hours.", "A calculation may also rest on runs that weren't added for it.", "Its runs, timed or not, include those on its pure end members."]}}